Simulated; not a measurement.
{"formula": "BiIn2GaS6", "space_group": "P2_1/m", "property": "point defect", "of": {"defect": "In vacancy", "site": ["In", "2e", 0.2401, 0.25, 0.7764]}, "method": {"name": "HSE06 supercell at one k-point, with the atoms held where r²SCAN+rVV10 left them after a search in PBEsol, and corrected for its size", "program": "VASP 6.6.1, with our DFT code for the band gap and the permittivities, and pydefect 0.10.1 for the correction", "known_error": "This sort of defect wasn't checked systematically, but donors' levels deeper than 0.1 eV were 0.3 eV from measured ones on average, and anion vacancies' 0.5 eV."}, "notes": ["Charges from +3 to −3 were calculated, in a supercell of 60 atoms whose images lie 11.2 Å apart. There, at one mean-value k-point, away from Γ, VASP relaxed 51 defect structures with PBEsol, and then, with r²SCAN+rVV10, the best at each charge that the defect held. A relaxation stops, often at its first step in the second functional, once it is predicted to gain under 4 meV more in the first or 8 meV in the second, and that gain is counted. One that runs out of steps may have up to 50 meV left. The size correction (after Kumagai and Oba) uses a static permittivity of 13 to 25 by axis. Of two sites it is on the one that is lowest at a charge of −3, by 0.15 eV in PBEsol. Its other charges were started only there, and on another site its levels may differ.", "At a charge of −1 or above, the vacancy's holes can bond the anions around it in many ways. So further starting structures brought those anions together, or moved one towards the empty site. The most promising new structures, if any, were also relaxed in r²SCAN+rVV10, and count where it finds them clearly lower. A still lower one isn't ruled out.", "In such a compound of Bi, HSE06's gap may be too wide as well as too narrow, and the levels' depths err with it.", "The remaining notes are on the crystal's structure and ground state.", "Without spin–orbit coupling, the gap in r²SCAN+rVV10 of a compound of Pb, Bi or Po can be far wider than the real one, as it is in PbTe and Bi₂Te₃.", "With spin–orbit coupling a gap in r²SCAN+rVV10 is usually too narrow, so it needn't be nearer the real one than the gap without."], "caution": "Some of these results are doubtful; see the notes after them.", "values": {"host_band_gap_eV": 2.72, "stable_charges": [3, 1, -1, -3], "transition_levels": [{"charges": "+3/+1", "above_valence_band_eV": 0.37, "below_conduction_band_eV": 2.35}, {"charges": "+1/-1", "above_valence_band_eV": 1.43, "below_conduction_band_eV": 1.29}, {"charges": "-1/-3", "above_valence_band_eV": 1.44, "below_conduction_band_eV": 1.28}]}, "structure": {"cell": {"a": 11.186, "b": 3.8, "c": 12.283, "beta": 116.81}, "sites": [["Bi", "2e", 0.0936, 0.25, 0.388], ["In", "2e", 0.2401, 0.25, 0.7764], ["In", "2e", 0.4498, 0.25, 0.3563], ["Ga", "2e", 0.6666, 0.25, 0.9058], ["S", "2e", 0.0109, 0.25, 0.7803], ["S", "2e", 0.2381, 0.25, 0.1309], ["S", "2e", 0.4584, 0.25, 0.7336], ["S", "2e", 0.6418, 0.25, 0.0769], ["S", "2e", 0.656, 0.25, 0.5688], ["S", "2e", 0.8593, 0.25, 0.396]], "relaxed_in": "r²SCAN+rVV10", "starting_structure": "a calculated one from the Materials Project"}, "ground_state": {"method": "r²SCAN+rVV10", "program": "our DFT code", "energy_above_hull_meV_per_atom": 0, "magnetic_order": "none"}, "notes_on_the_results": {"notes": ["VASP then ran HSE06 on eight of the defect's structures and on the perfect cell, with the atoms held. Those are the states that were stable in r²SCAN or might become so, and the hybrid hasn't tested any other charge. The valence-band top is the perfect cell's highest level, moved by r²SCAN's step from its k-point to the true top, and the gap of 2.7 eV is HSE06's by our DFT code. These values leave out spin–orbit coupling, which narrows the ground state's gap by 0.31 eV.", "As the Fermi level rises through the gap, the defect's charge goes from +3 to +1, then −1, then −3. (+3/+1) lies 0.37 eV above the valence-band top and 2.35 eV below the conduction-band bottom. It takes more than one electron at once (negative U), and there the charge +2 lies 0.45 eV higher. (+1/−1) lies 1.43 eV above the valence-band top and 1.29 eV below the conduction-band bottom. It takes more than one electron at once (negative U), and there the charge 0 lies 0.63 eV higher. (−1/−3) lies 1.44 eV above the valence-band top and 1.28 eV below the conduction-band bottom. It takes more than one electron at once (negative U), and there the charge −2 lies 0.42 eV higher.", "Counting from the valence-band top, the study from r²SCAN+rVV10's energies, in the same gap, has (+3/+1) at 0.33 eV; (+1/−1) at 1.36 eV; (−1/−3) at 1.37 eV.", "At a charge of −3, its 6 nearest S (at first 2.54 to 2.72 Å away) move by up to 0.1 Å outwards and 0.2 Å inwards. At a charge of −1, one S atom nearby moves 1.0 Å, and then has 1 S at 2.09 Å, while one other S atom moves 1.0 Å towards the site. At a charge of +1, one S atom nearby moves 2.0 Å towards the site, and then has 2 S at 2.07 Å. At a charge of +3, one S atom nearby moves 3.1 Å, into the empty site, and then has 3 S at 2.07 to 2.16 Å.", "At a charge of +3, HSE06 leaves a force of 0.7 eV/Å, net of any in the perfect cell, on an atom, so that state might gain up to some tenths of an eV by relaxing.", "At a charge of +3 it has in effect become S on In's site beside a vacancy of S. No barrier to that change was calculated, so a plain vacancy may persist, with other levels. Only the nearest neighbours are listed, so longer bonds may be left out."]}, "run_times": {"this_property": ["Our DFT code, r²SCAN single point, 2 runs (20 atoms): 8 s (24 k-points) and 22 s (84 k-points) on 4 vCPUs (AMD EPYC 9R45).", "Our DFT code, r²SCAN single point with band energies, 5 runs (20 atoms): from 17 s (24 k-points, bands at 45 k-points) to 27 s (24 k-points, bands at 57 k-points) on 4 vCPUs, summing to 1.8 min.", "Our DFT code, HSE06 single point with band energies (20 atoms, 20 k-points, bands at 5 k-points): 2.4 min on 32 vCPUs (AMD EPYC).", "Our DFT code, r²SCAN DFPT Γ-point phonons, permittivity and Born charges with their ground state (20 atoms, 40 k-points, further k-points of its own for the field's response): 2.2 min on 16 vCPUs (Intel Xeon).", "pydefect, finite-size charge corrections, 73 runs: 1 to 5 s each on 4 vCPUs, summing to 3.1 min.", "Its runs, timed or not, include those on the perfect crystal, and the semilocal search for the defect's structures."]}}